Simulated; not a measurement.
{"formula": "Mn2VSbO6", "space_group": "P2_1/c", "property": "effective masses", "method": {"name": "r²SCAN+U without spin–orbit coupling or phonons, as the bare bands' conductivity masses, averaged over each edge's carriers at 300 K", "program": "The DFT code and BoltzTraP2 26.3.1"}, "notes": ["A carrier's mass is the harmonic mean over directions.", "The distance to the next band is the least at one k-point, among the states within 0.1 eV of the edge.", "The moments are held in their order, which a real crystal may have lost at 300 K. Another order, even of nearly the same energy, can halve or double a heavy mass.", "Values are capped at 50 mₑ. A heavier mass is only rough, and the interpolation's noise can make it far too light.", "These masses can depend strongly on the U, and with the same U two codes differed by a quarter in one of our tests. Real carriers in such a crystal may hop as small polarons, which are left out.", "The remaining notes are on the crystal's structure and ground state.", "In our tests on oxides, the gap in r²SCAN with a U missed measured ones by 0.5 eV on average, and was about as often too wide as too narrow.", "r²SCAN+U can choose the wrong magnetic order, or give one to a crystal that really has none."], "caution": "Some of these results are doubtful; see the notes after them.", "values": {"electron_mass_mₑ": 11, "electron_masses_by_direction_mₑ": {"along b": 4.5, "along c": 21, "normal to the bc plane": "over 50"}, "electron_density_of_states_mass_mₑ": 9.3, "effective_density_of_conduction_states_at_300_K_per_cm3": 7.1e+20, "distance_to_the_next_conduction_band_of_its_spin_eV": 0.0, "hole_mass_mₑ": 14, "hole_masses_by_direction_mₑ": {"along b": 7.3, "at 18° from the normal to the bc plane": 21, "at 18° from c": 27}, "hole_density_of_states_mass_mₑ": 15, "effective_density_of_valence_states_at_300_K_per_cm3": 1.4e+21, "distance_to_the_next_valence_band_of_its_spin_eV": 0.0}, "structure": {"cell": {"a": 5.229, "b": 5.378, "c": 9.242, "beta": 123.56}, "sites": [["Mn", "4e", 0.2329, 0.0487, 0.7454], ["V", "2a", 0, 0, 0], ["Sb", "2d", 0.5, 0, 0.5], ["O", "4e", 0.1294, 0.1904, 0.4414], ["O", "4e", 0.2427, 0.6953, 0.4305], ["O", "4e", 0.3783, 0.0601, 0.2566]], "relaxed_in": "r²SCAN+U (U = 1.7 eV on Mn and 1 eV on V)", "starting_structure": "a calculated one from the Open Quantum Materials Database"}, "ground_state": {"method": "r²SCAN+U", "program": "dft", "energy_above_hull_meV_per_atom": 35, "magnetic_order": "antiferromagnetic"}, "notes_on_the_results": {"notes": ["Electrons: 4.53 mₑ along b, 20.7 along c and 230 normal to the bc plane, with a harmonic mean of 11.0. Their density-of-states mass, with all bands and valleys, is 9.27 mₑ. At the edge's own wavevector, the next band of its spin lies 0.07 eV higher. Among the states within 0.1 eV of the edge, that vertical distance falls to zero.", "HSE06 puts a band edge in another valley, so the masses may differ from these.", "The gap of these bands, 1.58 eV, is well under HSE06's, 3.13, but HSE06 can overstate the gaps of such compounds, so either may be the nearer.", "The magnetic cell is twice as large as the crystal's primitive cell. That folds the bands, so the next band can be the same one, brought from another wavevector."], "on_the_method": {"known_error": "We have no test on magnets or on bands as narrow as its electrons' and holes', whose masses depend strongly on the functional and the U, and whose real carriers often hop as small polarons."}}, "run_times": {"this_property": ["r²SCAN+U single point with band energies, 5 runs (40 atoms, 96 k-points, spin-polarised): from 83 s (bands at 39 k-points) to 5.8 min (bands at 320 k-points) on 16 vCPUs (AMD EPYC), summing to 18 min.", "BoltzTraP2, band interpolation and Boltzmann transport (40 atoms, 12 bands, 336 irreducible k-points): 7 s on 4 vCPUs (AMD EPYC).", "Together these used 4.7 vCPU-hours."]}}